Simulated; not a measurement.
{"formula": "CsAlCr2O8", "space_group": "C2/m", "property": "relaxed structure and formation energy", "method": {"name": "r²SCAN", "program": "dft", "known_error": "On oxides and halides in our tests, it missed measured formation enthalpies by 0.07 eV per atom and volumes by 1% on average. Its competing phases and elements may have used any of our builds. Put on one zero, their energies agreed within 0.13 meV per atom in nine of ten, but about one magnetic run in fifty ended in another state."}, "notes": ["A learned potential took the relaxation's first steps, and DFT finished it. No distortion of lower symmetry was looked for, except any that an order of spins or orbitals brings, so the crystal may be unstable against one.", "The hull is built from a list of measured and predicted phases of these elements, in the same method. Most of those were relaxed by a learned potential and then loosely by DFT, which in a few left the potential's cell as it was.", "In our tests the cohesive energies of 22 transition metals missed by 0.4 eV per atom on average, and a compound carries its elements' errors in proportion.", "A label such as O1 counts that element's sites, in the structure's order.", "The formation energy is relative to bcc Cs, fcc Al, antiferromagnetic bcc Cr and O₂ molecules.", "In a chromate or an alkali metal's vanadate, the gap in r²SCAN can be too wide, as four were by 15 to 23% in our tests."], "values": {"formation_energy_eV_per_atom": -2.243, "energy_above_hull_meV_per_atom": 0, "cohesive_energy_eV_per_atom": 5.07, "band_gap_eV": 2.65, "gap_is_direct": false, "least_direct_gap_eV": 2.67, "density_g_per_cm3": 3.31, "volume_Å3_per_atom": 16.37, "magnetic_order": "none", "dimensions_of_bonding": 3, "is_polar": false, "nearest_neighbours_Å": {"Cr–O": 1.6, "Al–O": 1.89, "Cs–O": 3.16}, "neighbours": {"Cs": "10 O (2 at 3.16, 4 at 3.18 and 4 at 3.23 Å)", "Al": "6 O at 1.89 Å [AlO₆ octahedron]", "Cr": "4 O (1 at 1.60, 1 at 1.63 and 2 at 1.66 Å) [CrO₄ tetrahedron]", "O1": "1 Cr at 1.63 Å and 1 Al at 1.89 Å (Cr–O–Al 158°)", "O2": "1 Cr at 1.60 Å and 3 Cs (1 at 3.16 and 2 at 3.23 Å)", "O3": "1 Cr at 1.66 Å, 1 Al at 1.89 Å (Cr–O–Al 142°) and 1 Cs at 3.18 Å"}, "shortest_distances_of_other_pairs_Å": {"Al–Cr": 3.35, "Cs–Cr": 3.88}, "lowest_mixture_of_other_formulas": [{"formula": "CsCr3O8", "space_group": "C2/m", "share_of_atoms": 0.5, "formation_energy_eV_per_atom": -2.076, "structure_is_by_analogy": true}, {"formula": "Cs2Cr2O7", "space_group": "C2/c", "share_of_atoms": 0.229, "formation_energy_eV_per_atom": -2.046, "structure_is_by_analogy": true}, {"formula": "Al2O3", "space_group": "R-3c", "share_of_atoms": 0.208, "formation_energy_eV_per_atom": -3.308, "structure_is_from": "the Materials Project"}, {"formula": "O2", "space_group": "C2/m", "share_of_atoms": 0.062, "formation_energy_eV_per_atom": -0.028, "structure_is_from": "the Materials Project"}], "energy_above_that_mixture_meV_per_atom": -46}, "structure": {"cell": {"a": 8.734, "b": 5.359, "c": 8.422, "beta": 94.9}, "sites": [["Cs", "2a", 0, 0, 0], ["Al", "2c", 0, 0, 0.5], ["Cr", "4i", 0.3684, 0, 0.6848], ["O", "4i", 0.2126, 0, 0.5631], ["O", "4i", 0.3276, 0, 0.8666], ["O", "8j", 0.029, 0.2461, 0.3449]], "relaxed_in": "r²SCAN", "before_relaxation": {"source": "a guess, made by putting other elements into another crystal's structure, and relaxing or resizing it with learned potentials", "space_group": "C2/m", "cell": {"a": 8.846, "b": 5.318, "c": 8.49, "beta": 94.51}, "sites": [["Cs", "2a", 0, 0, 0], ["Al", "2c", 0, 0, 0.5], ["Cr", "4i", 0.3632, 0, 0.6861], ["O", "4i", 0.2066, 0, 0.5692], ["O", "4i", 0.3253, 0, 0.8688], ["O", "8j", 0.0355, 0.2445, 0.3464]]}}, "notes_on_the_results": {"notes": ["Through its 6 O, Al shares corners with 6 Cr. Through its 4 O, Cr shares corners with 3 Al. That count leaves out Cs.", "The CsCr₃O₈ in the mixture lies 7 meV per atom below a measured form, which is in space group Pnma (COD 1542252).", "Another structure of this formula, one from OQMD in space group P-3m1, lies 4 meV per atom above the crystal, which counts as a tie, and has nearly the same volume.", "The relaxed crystal is itself among the listed phases, one built by analogy with a form of CsInCr₂O₈.", "No moments survive from a start with parallel spins.", "The band gap is indirect, from the zone-boundary point k = (0, 0, 0.5) to Γ. The least direct gap lies at Γ. Here k is in the reciprocal axes of the conventional cell."]}, "run_times": {"relaxation_and_ground_state": ["The learned potential PET-OMat, first guess at the structure, which DFT may not use (12 atoms): 8 s on 4 vCPUs (AMD EPYC).", "r²SCAN single point, 2 runs (12 atoms): 22 s (243 k-points) and 25 s (50 k-points, spin-polarised) on 4 vCPUs (Intel Xeon).", "r²SCAN relaxation (12 atoms, 50 k-points, 7 steps): 22 s on 4 vCPUs (Intel Xeon).", "r²SCAN single point with band energies (12 atoms, 50 k-points, bands at 103 k-points): 14 s on 16 vCPUs (Intel Xeon).", "r²SCAN single point with band energies (12 atoms, 50 k-points, bands at 20 k-points): 7 s on 4 vCPUs (AMD EPYC).", "Together these used 9.3 vCPU-minutes."]}}